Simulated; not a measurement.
{"formula": "Y2Mg2In", "space_group": "R-3m", "property": "magnetic ground state among collinear orders", "method": {"name": "r²SCAN", "program": "dft", "known_error": "On metals with no moment on V to Ni or in an f shell in our tests, it told rightly whether a magnet has a net moment or is an antiferromagnet in 4 of 7, gave moments to 7 of 18 that have no magnetic order, and made weak magnets' moments several times too large. Its competing phases and elements may have used any of our builds. Put on one zero, their energies agreed within 0.13 meV per atom in nine of ten, but about one magnetic run in fifty ended in another state."}, "values": {"magnetic_order": "none", "kind_of_order_is_decided_in_this_method": true, "net_moment_μB_per_formula_unit": 0.0}, "structure": {"cell": {"a": 5.163, "c": 17.443}, "sites": [["Y", "6c", 0, 0, 0.3967], ["Mg", "6c", 0, 0, 0.1825], ["In", "3a", 0, 0, 0]], "relaxed_in": "r²SCAN", "starting_structure": "a calculated one from the Alexandria database"}, "ground_state": {"method": "r²SCAN", "program": "dft", "energy_above_hull_meV_per_atom": 87}, "notes_on_the_results": {"notes": ["No lower state came from starting with parallel or opposed spins."]}}